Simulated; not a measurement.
{"formula": "SrMoF6", "space_group": "P-1", "property": "band gap", "method": {"name": "HSE06, without phonons or spin–orbit coupling", "program": "dft", "known_error": "In our one test on a magnet of a 4d or 5d metal HSE06's gap was about 2 eV wider than the measured one, and in 44 magnetic insulators of 3d metals it missed by 0.7 eV on average."}, "notes": ["Whether the gap is direct is judged in the zone of the magnetic cell, which is twice as large as the crystal's primitive cell and folds its bands.", "An atomic sphere holds only a third to three quarters of a 4d or 5d ion's spin.", "The remaining notes are on the crystal's structure and ground state.", "The gap in r²SCAN+U may be too narrow, but a U on Mo or W can also open a gap in a crystal that is really a metal.", "r²SCAN+U can choose the wrong magnetic order, or give one to a crystal that really has none.", "With a U, an order of the d orbitals can distort a crystal far more than it really does."], "values": {"band_gap_eV": 2.4, "gap_type": "direct", "least_direct_gap_eV": 2.4, "sizes_of_the_largest_moments_within_atomic_spheres_μB": {"Mo": 1.09}}, "structure": {"cell": {"a": 4.583, "b": 4.828, "c": 4.863, "alpha": 96.38, "beta": 97, "gamma": 97.85}, "sites": [["Sr", "1a", 0, 0, 0], ["Mo", "1h", 0.5, 0.5, 0.5], ["F", "2i", 0.1519, 0.5666, 0.2608], ["F", "2i", 0.2615, 0.1578, 0.5692], ["F", "2i", 0.4443, 0.7484, 0.8455]], "relaxed_in": "r²SCAN+U (U = 2.7 eV on Mo)", "starting_structure": "a guess, made by putting other elements into another crystal's structure, and relaxing or resizing it with learned potentials"}, "ground_state": {"method": "r²SCAN+U", "program": "dft", "energy_above_hull_meV_per_atom": 0, "band_gap_eV": 2.14, "magnetic_order": "antiferromagnetic"}, "notes_on_the_results": {"notes": ["The remaining notes are on the crystal's structure and ground state.", "The crystal's relaxation began in space group R-3m with 8 atoms in the primitive cell, and didn't keep that symmetry."]}, "run_times": {"this_property": ["HSE06 single point with band energies, 2 runs (16 atoms, 36 k-points, bands at 7 k-points, spin-polarised): 28 to 75 s each on 16 vCPUs.", "PBEsol+U single point, 2 runs (16 atoms, 12 k-points, spin-polarised): 9 to 16 s each on 4 vCPUs (Intel Xeon).", "PBEsol+U search for the lowest filling of the orbitals (16 atoms, 12 k-points, spin-polarised, light settings): 66 s on 4 vCPUs (Intel Xeon).", "Together these used 34 vCPU-minutes."]}}